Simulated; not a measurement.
{"formula": "PbHfO3", "space_group": "Pbam", "property": "the electronic and static permittivities, Born charges and optical vibrations at Γ", "method": {"name": "the dielectric response, starting from the crystal as relaxed in LDA", "program": "our DFT code", "run_in": "LDA", "as_run": ["Our DFT code calculated the response to a field and the vibrations at Γ by perturbation theory in LDA, for the relaxed crystal."], "by_quantity": ["birefringence: LDA, of the electrons alone, at long wavelengths; in size", "refractive index: LDA, of the electrons alone, at long wavelengths"], "in_general": "Perturbation theory gives the electronic permittivity and, except in most magnets, the Born charges. Where it can't take the ground state's functional, another stands in. Harmonic vibrations give the ions' part. Against measurements, r²SCAN's electronic permittivity was typically 5% off (HSE06's 2%), at worst 31% high or 66% low, and the top frequency 3%. Across 120 crystals, r²SCAN's static permittivity was typically 4% off below 20, and 21% above. Our DFT code gives the electrons' response and force constants. A repeat uses VASP. Our own scripts take slopes where runs give only forces or Berry phases, impose symmetry and sum rules, find the modes, and apply Gonze and Lee's formulas."}, "notes": ["Our DFT code calculated the response to a field and the vibrations at Γ by perturbation theory in LDA, for the relaxed crystal."], "values": {"electronic_permittivity": 6.19, "static_permittivity": 82.2, "refractive_index": 2.488, "birefringence": 0.048, "lowest_optical_vibration_at_Γ_in_cm⁻¹": 22, "highest_vibration_at_Γ_without_the_longitudinal_shift_in_cm⁻¹": 807, "highest_vibration_at_Γ_with_the_longitudinal_shift_in_cm⁻¹": 807}, "structure": {"cell": {"a": 5.775, "b": 11.605, "c": 8.07}, "sites": [["Pb", "4g", 0.2155, 0.1279, 0], ["Pb", "4h", 0.2076, 0.1231, 0.5], ["Hf", "8i", 0.2439, 0.3755, 0.2502], ["O", "4e", 0, 0, 0.2969], ["O", "4f", 0, 0.5, 0.2709], ["O", "4g", 0.2016, 0.9061, 0], ["O", "4h", 0.2271, 0.8431, 0.5], ["O", "8i", 0.0304, 0.2385, 0.2185]], "relaxed_in": "LDA", "starting_structure": "a measured one from the Crystallography Open Database"}, "notes_on_the_results": {"notes": ["Electronic permittivity ε∞, with the ions held: 6.07 along a, 6.31 along b and 6.19 along c, with a mean of 6.19. Well below the gap and above the vibrations, the mean gives a refractive index of 2.488, and the birefringence is 0.048.", "Born charges in e, as means over directions, with their range over an element's sites: Pb +3.50 to +3.57, Hf +5.71, O −3.12 to −3.06.", "Static permittivity, with the ions free and the cell held: 54.7 along a, 108 along b and 83.6 along c, with a mean of 82.2. Of the 76.0 that the ions add to the mean, 17.3 comes from the vibration at 67 cm⁻¹ (kinetic energy 45% Pb, 33% O and 22% Hf), 9.92 from that at 49 cm⁻¹ (82% Pb) and 8.91 from that at 54 cm⁻¹ (74% Pb, 16% Hf and 10% O). The polar vibrations' mean frequency, weighted by what each adds and taken over inverse squares, is 74 cm⁻¹.", "Optical vibrations at Γ, without the longitudinal shift, run from 22 to 807 cm⁻¹, and number 117. The lowest one's kinetic energy is 75% Pb and 22% O, and the highest one's 100% O. With the field that a long polar wave brings, the polar vibrations reach 783 cm⁻¹ at most, so the highest frequency is still the 807 of one that isn't polar."]}, "run_times": {"this_calculation": ["Our DFT code, LDA DFPT Γ-point phonons, permittivity and Born charges with their ground state (40 atoms, 36 k-points, 192-point k-mesh for the field's response in a reduced basis): 34 min on 16 vCPUs (AMD EPYC)."]}}